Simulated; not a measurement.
{"formula": "K3NdSm2O6", "space_group": "C2/m", "property": "refractive index and optical absorption", "method": {"name": "r²SCAN by independent particles, moved to HSE06's gap, without excitons, local fields, phonons or spin–orbit coupling", "program": "our DFT code", "known_error": "We have no test with 4f electrons held in the core, and in our tests on 54 other crystals with direct gaps over 1.2 eV, it missed the refractive index measured below the gap by 3% on average."}, "notes": ["The 4f electrons of Nd and Sm are held in the core, so every transition from or to them is missing, and the real crystal can absorb light below these onsets.", "Coordinates of k are in the reciprocal axes of the conventional cell.", "The remaining notes are on the crystal's structure and ground state.", "Nd and Sm are calculated as trivalent, with their 4f electrons held in the core, so those moments and levels are left out. Their PAW files are pslibrary's, regenerated with an added f projector that was set by agreement with VASP.", "Sm's empty 4f level may really lie below the conduction band, and narrow the gap.", "The gap in r²SCAN is usually too narrow, unless a real 4f level lies inside it."], "values": {"refractive_index_at_long_wavelengths": 1.83, "electronic_permittivity": 3.36, "refractive_index_at_589_nm": 1.86, "refractive_index_at_589_nm_by_polarisation": {"perpendicular to the ab plane": 1.8, "along a": 1.89, "along b": 1.89}, "birefringence_at_long_wavelengths": 0.087, "birefringence_at_589_nm": 0.095, "abbe_number": 38, "onset_of_direct_absorption_at_1_per_μm_eV": 5.34, "onset_above_band_gap_eV": 0.11, "onset_of_direct_absorption_at_10_per_μm_eV": 5.55, "direct_absorption_at_589_nm_per_μm": 0, "efficiency_of_an_ideal_solar_cell_0.5_μm_thick_by_direct_absorption_percent": 0.0}, "structure": {"cell": {"a": 6.201, "b": 10.741, "c": 6.565, "beta": 108.35}, "sites": [["K", "2a", 0, 0, 0], ["K", "4g", 0, 0.3326, 0], ["Nd", "2d", 0, 0.5, 0.5], ["Sm", "4h", 0, 0.1667, 0.5], ["O", "4i", 0.2263, 0, 0.6916], ["O", "8j", 0.2326, 0.3312, 0.6913]], "relaxed_in": "r²SCAN", "starting_structure": "a calculated one from the Alexandria database"}, "ground_state": {"method": "r²SCAN", "program": "our DFT code", "energy_above_hull_meV_per_atom": 1, "magnetic_order_without_4f_moments": "none"}, "notes_on_the_results": {"notes": ["Every transition is moved up by 1.03 eV, which makes the least direct gap 5.32 eV, as in HSE06. The band gap in HSE06 is 5.23 eV, and without phonons nothing is absorbed between the two.", "The transition across r²SCAN's least direct gap, at the zone-boundary point k = (0.5, 0.5, −0.5), is allowed: its Kane energy 2|p|²/m is 1.08 eV, as a mean over polarisations. That is summed over the 3 transitions within about 0.03 eV of the lowest.", "The polarisations' onsets lie close together: their spread, from where one reaches 1 per μm to where all do, is 0.06 eV.", "Up to 12 eV, the mean ε₂, smoothed by 0.1 eV, has peaks of 2.9 at 6.7 eV, 3.8 at 8.2 eV and 4.3 at 10.5 eV.", "The onsets share the error of HSE06's gap. In our tests on crystals other than halides to which it gave 4 to 6 eV, HSE06 missed 14 measured band gaps by 0.4 eV on average, nearly always too narrow, and 28 edges of absorption by as much, either way."]}, "run_times": {"this_property": ["Our DFT code, HSE06 single point with band energies (12 atoms, 3×3×3 k-mesh, bands at 7 k-points): 96 s on 16 vCPUs (Intel Xeon).", "Our DFT code, r²SCAN single point with independent-particle optics, 2 runs (12 atoms, 100 k-points): 25 s (1 k-point for the optics, 39 empty bands) and 20 min (57 empty bands, k·p interpolation between the k-points) on 4 vCPUs (Intel Xeon).", "Together these used 1.8 vCPU-hours."]}}